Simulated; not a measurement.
{"formula": "Sb2Se", "space_group": "P2/m", "property": "Mössbauer parameters", "of": {"nucleus": "121Sb"}, "method": {"name": "r²SCAN+rVV10", "program": "dft", "known_error": "In our tests its isomer shifts missed 16 measured ones by 0.5 mm/s on average, and its quadrupole couplings missed 83 measured ones of various elements, three of them Sb's, by 10% in the median."}, "notes": ["The parameters are for atoms at rest. Velocities are for the γ ray of 37.13 keV. The coupling is eQVzz, for the ground level's tabulated quadrupole moment Q of −543 mb (Stone, IAEA, INDC(NDS)-0833, 2021). A site's number counts its element's sites in the structure's order.", "The isomer shift is against InSb, from the density at the nucleus by a straight line that is fitted to the measured shifts of 16 sites. In our tests that line put InSb itself at +0.47 mm/s, and not at zero. How well it ranks similar crystals hasn't been tested.", "Spin–orbit coupling is left out, which can move the gradients at and beside Sb. In our tests it moved some heavy elements' by next to nothing, and Bi's in Bi₂Se₃ by over half."], "caution": "The crystal's structure or ground state is in some doubt; see the notes after the results.", "structure": {"cell": {"a": 5.235, "b": 4.25, "c": 7.362, "beta": 91.82}, "sites": [["Sb", "1a", 0, 0, 0], ["Sb", "1f", 0, 0.5, 0.5], ["Sb", "2m", 0.3499, 0, 0.6705], ["Se", "2n", 0.2939, 0.5, 0.1771]], "relaxed_in": "r²SCAN+rVV10", "starting_structure": "a calculated one from the Alexandria database"}, "values": {"sites": {"Sb1": {"isomer_shift_mm_per_s": -4.76, "quadrupole_coupling_mm_per_s": 7.44, "Vzz_1e21_V_per_m2": -17.0, "asymmetry": 0.22, "Vzz_axis": "towards a neighbouring Sb"}, "Sb2": {"isomer_shift_mm_per_s": -2.92, "quadrupole_coupling_mm_per_s": -14.8, "Vzz_1e21_V_per_m2": 33.8, "asymmetry": 0.1, "Vzz_axis": "towards a neighbouring Se"}, "Sb3": {"isomer_shift_mm_per_s": -3.66, "quadrupole_coupling_mm_per_s": 3.31, "Vzz_1e21_V_per_m2": -7.55, "asymmetry": 0.05, "Vzz_axis": "towards a neighbouring Sb"}}, "mean_isomer_shift_mm_per_s": -3.75}, "ground_state": {"method": "r²SCAN+rVV10", "program": "dft", "energy_above_hull_meV_per_atom": 104, "magnetic_order": "none"}, "notes_on_the_results": {"notes": ["By Löwdin's projections, Sb1's valence shell holds 1.85 s and 2.84 p electrons, of which the p orbital along the axis of Vzz holds 1.06 electrons, and the two across it 0.89 each on average; Sb2's valence shell holds 1.78 s and 3.03 p electrons, of which the p orbital along the axis of Vzz holds 0.81 electrons, and the two across it 1.11 each on average; Sb3's valence shell holds 1.82 s and 3.04 p electrons, of which the p orbital along the axis of Vzz holds 1.05 electrons, and the two across it 0.99 each on average. These counts move charge from anions to cations, so they compare only between sites with like neighbours, and to about 0.03 electron. In our tests such counts followed large changes of a gradient, but not always those of about 10%. In a few test crystals an s electron was worth about −19 mm/s of shift, and a p electron +1.", "The remaining notes are on the crystal's structure and ground state.", "Another structure of this formula, one built by analogy with a form of Sb₂Te, in space group P-3m1, whose strongest bonds, judged by their lengths, form layers, lies 82 meV per atom below the crystal."]}, "run_times": {"this_property": ["r²SCAN+rVV10 single point with electric field gradients, 2 runs (6 atoms): 13 s (1,120 k-points) and 30 s (2,340 k-points) on 16 vCPUs.", "r²SCAN+rVV10 single point (6 atoms, 560 k-points): 14 s on 16 vCPUs (Intel Xeon).", "Together these used 15 vCPU-minutes."]}}